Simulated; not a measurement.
{"formula": "SrAu4Zn2", "space_group": "I4/mmm", "property": "electric field gradients and quadrupole couplings", "method": {"name": "r²SCAN", "program": "dft", "known_error": "These runs use's own PAW data, which differ from the ground state's."}, "notes": ["The gradients are for atoms at rest. Vzz is the tensor's principal value of largest size. A coupling is the size of eQVzz/h, for the isotope's tabulated quadrupole moment Q (Stone, IAEA, INDC(NDS)-0833, 2021).", "Spin–orbit coupling is left out, which can move the gradients at and beside Au. In our tests it moved some heavy elements' by next to nothing, and Bi's in Bi₂Se₃ by over half."], "caution": "Some of these results are doubtful; see the notes after them.", "values": {"sites": {"Sr": {"Vzz_1e21_V_per_m2": -0.5, "asymmetry": 0.0, "isotope": "87Sr", "quadrupole_coupling_size_MHz": 3.65, "highest_NQR_line_MHz": 0.609}, "Au": {"Vzz_1e21_V_per_m2": 14.9, "asymmetry": 0.14, "Vzz_axis": "at right angles to c (towards a neighbouring Sr)", "isotope": "197Au", "quadrupole_coupling_size_MHz": 197, "highest_NQR_line_MHz": 98.6}, "Zn": {"Vzz_1e21_V_per_m2": -0.3, "asymmetry": 0.0, "isotope": "67Zn", "quadrupole_coupling_size_MHz": 0.887, "highest_NQR_line_MHz": 0.266}}}, "structure": {"cell": {"a": 7.067, "c": 5.348}, "sites": [["Sr", "2a", 0, 0, 0], ["Au", "8h", 0.3024, 0.3024, 0], ["Zn", "4d", 0, 0.5, 0.25]], "relaxed_in": "r²SCAN", "starting_structure": "a calculated one from the Alexandria database"}, "ground_state": {"method": "r²SCAN", "program": "dft", "energy_above_hull_meV_per_atom": 31, "magnetic_order": "none"}, "notes_on_the_results": {"notes": ["Among the atoms of Au, Vzz lies along 2 different directions.", "By Löwdin's projections in the DFT code, Au's d orbitals hold 9.75 electrons, and dxy + dx²−y² − (dxz + dyz)/2 − dz² is 0.00, with z along the axis of Vzz. These counts move charge from anions to cations, so they compare only between sites with like neighbours, and to about 0.03 electron. A positive imbalance makes Vzz more positive, but uneven p orbitals, which aren't counted, often outweigh it.", "The gradient at Au is less sure than the known error says. Those of linear gold(I) were 11 to 38% too small, and those of square-planar gold(III) up to 1.9 mm/s off, most of all where the measured one is near zero.", "At Sr and Zn, a coarser mesh of k-points may change the gradient by up to a quarter, or by 0.04 × 10²¹ V/m² where it is small."]}, "run_times": {"this_property": ["r²SCAN single point with electric field gradients (7 atoms, 2,880 k-points): 46 s on 4 vCPUs (Intel Xeon).", "r²SCAN single point with electric field gradients on a coarser k-mesh as a check (7 atoms, 1,372 k-points): 26 s on 4 vCPUs (Intel Xeon).", "r²SCAN single point (7 atoms, 9×9×9 k-mesh): 20 s on 4 vCPUs (AMD EPYC).", "Together these used 6.1 vCPU-minutes."]}}